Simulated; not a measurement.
{"material": "Ta₂Si on GaN(10-10)", "family": "contacts to nitride semiconductors", "design": {"semiconductor": "GaN", "face": "(10-10)", "contact": "Ta2Si"}, "name": "Ta₂Si on GaN(10-10)", "semiconductor": "GaN", "semiconductor_face": "(10-10)", "contact": "Ta2Si", "contact_structure": "CuAl₂ type", "contact_space_group": "I4/mcm", "spin": "none, so any magnetic order is left out", "terminating_element": null, "segregated_element": null, "method": "Periodic cells of alternating semiconductor and contact, each with two interfaces and its own orientation of the contact, which takes the strain. The learned potential PET-MAD chose each cell's endings and arrangement. Our DFT code then relaxed all but the semiconductor's middle in r²SCAN (PAW, 480 eV). A barrier joins r²SCAN's Fermi level to the bulk's HSE06 band edges through the electrostatic potential in that middle, with spin–orbit coupling in the valence edge. It and the interface energy are means of the cell's two interfaces. The interface energy is against the bulk semiconductor and the strained contact, whose strain energy is the learned potential's, at the chemical potentials given, which are in the middle of any range that is left free, and against the pure element for any added atoms. That with no reservoir has each cell at the potentials that favour it least, of those that the two crystals allow. A relaxation has settled once its forces are under 0.12 eV/Å and the next step promises under 0.03 eV, or once they are under 0.35 eV/Å and two steps have gained under 0.03 eV.", "check_against_measurements": {"summary": "This method failed its comparison with measurements on such contacts. Against published electron barriers of 13 contacts on GaN and AlN, it was 1.16 eV off (root mean square), though studies of n-type and p-type layers differ by more than that among themselves. Within one study, the difference between two contacts was 1.00 eV off, which is worse than the 0.42 eV of predicting none. AlGaN₂, BN, most compounds and interface energies are unchecked. That comparison came before the search was made to favour stoichiometric faces, and a rerun of most of its cases was still worse than predicting none. The calculated gaps of GaN and AlN are 3.15 and 5.61 eV, against a measured 3.43 (Liu et al., MRS Proceedings) and 6.02 (Physical Review B 82, 075208, 2010). So these values are this method's, and aren't known to be a real contact's.", "properties": {}}, "notes": ["with one cell, the barrier is that of the arrangement found, and another search could give a different one", "every interface is clean and at 0 K; the search lets the outer 3 to 4 Å of each crystal mix, which for a reactive metal can take up most or all of the contact, as that may be only 11 Å thick", "the search is short and can miss the lowest arrangement, and the barriers have no image lowering or band bending", "the k-mesh is shifted to leave out the zone's centre, so states at a band's very edge aren't sampled; a negative barrier means that the Fermi level lies in the band, and its size is rough", "VASP supplied the band edges' small steps from the k-mesh to the true extrema, and the spin–orbit shift", "in choosing the cells, any more or less N than a stoichiometric face has was priced at whichever end of the semiconductor's range of chemical potentials favours it least"], "electron_barrier_eV": 0.73, "hole_barrier_eV": 2.42, "hse06_band_gap_eV": 3.15, "interface_energy_J_per_m2": 1.78, "interface_energy_with_no_reservoir_J_per_m2": 2.38, "values_are": "means over the cells", "cells_without_a_result": 0, "barrier_standard_error_eV": 0.27, "barrier_standard_error_is": "from the 0.27 eV by which such a contact's cells usually scatter", "chemical_potentials_against_the_elements_eV": {"Ga": -0.65, "N": -0.65, "Ta": -0.46, "Si": -0.92}, "cells": [{"contact_face": "(100)", "contact_strains_percent": [3.4, 2.8], "area_angstrom2": 33.1, "formula": "Ga27N28Si8Ta20", "electron_barrier_eV": 0.73, "hole_barrier_eV": 2.42, "interface_energy_J_per_m2": 1.78, "rough_electron_barriers_at_the_semiconductors_upper_and_lower_faces_from_the_field_in_its_middle_eV": [0.52, 0.94], "k_mesh": [6, 4, 1], "largest_force_eV_per_angstrom": 0.1, "relaxation_settled": true, "thickest_mixed_layer_angstrom": 0.0, "contact_atoms": 28, "contact_atoms_over_3.6_angstrom_from_the_semiconductors": 15, "structure_from_the_learned_potential": {"lattice_angstrom": [[0.0, 5.194, 0.0], [-6.377, 0.0, 0.0], [0.02, 0.768, 33.65]], "species": ["Ta", "Ta", "Si", "Si", "Ta", "Ta", "Ta", "Ta", "N", "Ga", "N", "Ga", "Ga", "N", "N", "Ga", "N", "N", "Ga", "Ga", "Ga", "N", "Ga", "N", "Ga", "N", "Ga", "N", "Ga", "N", "Ga", "N", "Ga", "N", "Ga", "N", "Ga", "N", "Ga", "N", "Ga", "N", "Ga", "N", "Ga", "N", "Ga", "N", "Ga", "N", "Ga", "N", "Ga", "Ga", "N", "N", "N", "Ga", "Ga", "N", "Ga", "N", "N", "Ta", "Ta", "Ta", "Ta", "Si", "Si", "Ta", "Ta", "Ta", "Ta", "Si", "Si", "Ta", "Ta", "Ta", "Ta", "Si", "Si", "Ta", "Ta"], "cartesian_positions_angstrom": [[-1.356, 4.152, -13.638], [-5.586, 1.509, -13.628], [-3.466, 0.234, -12.653], [-3.455, 2.813, -12.572], [-5.702, 4.024, -11.758], [-1.193, 1.636, -11.736], [-2.16, 4.434, -10.651], [-4.779, 1.187, -10.597], [-0.284, 0.16, -10.357], [-0.092, 2.852, -9.281], [-3.287, 0.54, -9.248], [-2.893, 2.488, -9.09], [-3.216, 5.139, -7.423], [-6.375, 3.276, -7.364], [-3.177, 3.2, -7.3], [-0.004, 5.172, -7.213], [-1.617, 0.643, -6.486], [-4.778, 0.638, -6.457], [-4.778, 2.587, -6.445], [-1.588, 2.596, -6.409], [-4.778, -0.01, -4.571], [-4.788, 3.233, -4.618], [-1.6, -0.004, -4.577], [-1.588, 3.239, -4.601], [0.0, 2.599, -3.682], [0.0, 0.642, -3.682], [-3.188, 2.599, -3.682], [-3.188, 0.642, -3.682], [-3.188, 0.002, -1.841], [-3.188, 3.239, -1.841], [0.0, 0.002, -1.841], [0.0, 3.239, -1.841], [-4.783, 2.599, -0.92], [-4.783, 0.642, -0.92], [-1.594, 2.599, -0.92], [-1.594, 0.642, -0.92], [-1.594, 0.002, 0.92], [-1.594, 3.239, 0.92], [-4.783, 0.002, 0.92], [-4.783, 3.239, 0.92], [-3.188, 2.599, 1.841], [-3.188, 0.642, 1.841], [0.0, 2.599, 1.841], [0.0, 0.642, 1.841], [0.0, 0.002, 3.682], [0.0, 3.239, 3.682], [-3.188, 0.002, 3.682], [-3.188, 3.239, 3.682], [-1.592, 2.598, 4.594], [-1.585, 0.639, 4.63], [-4.778, 2.598, 4.567], [-4.8, 0.647, 4.595], [-4.818, 5.196, 6.402], [-1.597, 5.201, 6.466], [-4.77, 3.248, 6.417], [-1.558, 3.243, 6.467], [-3.225, 0.727, 7.237], [-6.323, 2.562, 7.323], [-3.184, 2.692, 7.36], [-0.015, 0.579, 7.511], [-3.589, 0.351, 9.061], [-6.15, 3.14, 9.144], [-3.157, 3.381, 9.295], [-6.254, 5.118, 9.486], [-1.522, 2.417, 10.108], [-4.624, 2.464, 10.666], [-2.319, 4.893, 11.154], [-0.209, 1.04, 11.928], [-0.237, 3.616, 11.997], [-2.428, 2.283, 12.848], [-4.485, 4.889, 12.86], [-1.297, 4.901, 13.984], [-5.588, 2.292, 14.018], [-3.448, 0.994, 14.943], [-3.446, 3.603, 14.937], [-5.588, 4.891, 15.888], [-1.305, 2.302, 15.896], [-4.482, 2.296, 17.006], [-2.412, 4.895, 17.021], [-0.257, 3.595, 17.962], [-0.256, 1.001, 17.955], [-2.406, 2.322, 18.944], [-4.481, 4.868, 18.949]]}, "structure_relaxed_in_r2scan": {"lattice_angstrom": [[0.0, 5.194, 0.0], [-6.377, 0.0, 0.0], [0.01, 0.976, 33.617]], "species": ["Ta", "Ta", "Si", "Si", "Ta", "Ta", "Ta", "Ta", "N", "Ga", "N", "Ga", "Ga", "N", "N", "Ga", "N", "N", "Ga", "Ga", "Ga", "N", "Ga", "N", "Ga", "N", "Ga", "N", "Ga", "N", "Ga", "N", "Ga", "N", "Ga", "N", "Ga", "N", "Ga", "N", "Ga", "N", "Ga", "N", "Ga", "N", "Ga", "N", "Ga", "N", "Ga", "N", "Ga", "Ga", "N", "N", "N", "Ga", "Ga", "N", "Ga", "N", "N", "Ta", "Ta", "Ta", "Ta", "Si", "Si", "Ta", "Ta", "Ta", "Ta", "Si", "Si", "Ta", "Ta", "Ta", "Ta", "Si", "Si", "Ta", "Ta"], "cartesian_positions_angstrom": [[-1.459, 3.987, -13.644], [-5.638, 1.347, -13.619], [-3.563, 0.068, -12.624], [-3.534, 2.651, -12.542], [-5.814, 3.843, -11.767], [-1.262, 1.493, -11.717], [-2.24, 4.281, -10.675], [-4.856, 0.975, -10.51], [-0.383, -0.053, -10.461], [-0.161, 2.459, -9.11], [-3.343, 0.368, -9.221], [-2.87, 2.309, -9.06], [-3.221, 5.108, -7.356], [-6.381, 3.34, -7.358], [-3.182, 3.167, -7.3], [0.023, 5.292, -7.434], [-1.604, 0.645, -6.471], [-4.777, 0.649, -6.428], [-4.8, 2.604, -6.445], [-1.573, 2.613, -6.407], [-4.788, -0.001, -4.601], [-4.787, 3.24, -4.591], [-1.589, 0.008, -4.614], [-1.59, 3.247, -4.578], [0.0, 2.599, -3.682], [0.0, 0.642, -3.682], [-3.188, 2.599, -3.682], [-3.188, 0.642, -3.682], [-3.188, 0.002, -1.841], [-3.188, 3.239, -1.841], [0.0, 0.002, -1.841], [0.0, 3.239, -1.841], [-4.783, 2.599, -0.92], [-4.783, 0.642, -0.92], [-1.594, 2.599, -0.92], [-1.594, 0.642, -0.92], [-1.594, 0.002, 0.92], [-1.594, 3.239, 0.92], [-4.783, 0.002, 0.92], [-4.783, 3.239, 0.92], [-3.188, 2.599, 1.841], [-3.188, 0.642, 1.841], [0.0, 2.599, 1.841], [0.0, 0.642, 1.841], [0.0, 0.002, 3.682], [0.0, 3.239, 3.682], [-3.188, 0.002, 3.682], [-3.188, 3.239, 3.682], [-1.592, 2.596, 4.604], [-1.583, 0.637, 4.623], [-4.78, 2.595, 4.576], [-4.799, 0.646, 4.582], [-4.833, 5.195, 6.412], [-1.576, 5.201, 6.492], [-4.779, 3.249, 6.402], [-1.56, 3.242, 6.451], [-3.227, 0.719, 7.212], [-6.328, 2.543, 7.334], [-3.189, 2.688, 7.34], [0.007, 0.574, 7.507], [-3.59, 0.431, 9.056], [-6.158, 3.127, 9.146], [-3.176, 3.241, 9.261], [-6.222, 5.096, 9.623], [-1.522, 2.447, 10.104], [-4.674, 2.506, 10.694], [-2.395, 4.912, 11.142], [-0.284, 1.086, 11.961], [-0.297, 3.655, 12.027], [-2.491, 2.315, 12.892], [-4.577, 4.953, 12.897], [-1.401, 4.94, 14.002], [-5.625, 2.336, 14.039], [-3.521, 1.034, 14.959], [-3.528, 3.65, 14.941], [-5.633, 4.942, 15.918], [-1.428, 2.354, 15.896], [-4.589, 2.343, 16.986], [-2.461, 4.94, 17.0], [-0.343, 3.632, 17.955], [-0.341, 1.054, 17.94], [-2.484, 2.362, 18.944], [-4.585, 4.912, 18.933]]}}], "notes_on_the_results": {"notes": ["the search could add or remove atoms at the chemical potentials given, as if from a reservoir, and the interface energy includes what that gained; had the two crystals been their only source, with pure elements left over, the same cells would give 2.38 J/m², or less if those elements reacted in turn"]}, "run_times": ["structure search with the learned potential PET-MAD (83 atoms): 596 s on 16 vCPUs (AMD EPYC).", "r²SCAN relaxation in our DFT code (83 atoms): 155 s on 16 vCPUs (AMD EPYC).", "r²SCAN single point in our DFT code (83 atoms): 222 s on 16 vCPUs (AMD EPYC)."]}